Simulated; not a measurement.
{"formula": "BaCa2MgSi2O8", "space_group": "P-3", "property": "self-trapping of a carrier as a small polaron", "of": {"carrier": "electron"}, "method": {"name": "r²SCAN supercell at one k-point, searched from several distortions in PBEsol, with the carrier's self-interaction avoided by taking its energy from an orbital of the distorted, neutral cell and its forces from a run with a twentieth of it, and corrected for the cell's size", "program": "VASP 6.6.1, with our DFT code for the permittivities, and pydefect 0.10.1 for the correction", "known_error": "In 34 cases in oxides and halides, of which only three were free holes, it agreed with measurement on whether a carrier traps itself."}, "notes": ["The supercell has 112 atoms, and its images lie 10.9 Å apart. In that cell, at one mean-value k-point, away from Γ, VASP relaxed three starting distortions with PBEsol, and then with r²SCAN the lowest that stayed localised. In r²SCAN, at that k-point, the undistorted cell's lowest empty orbital is 49% on O, 23% on Ba, 16% on Ca and 8% on Si, counting only what lies within spheres about the atoms, which would miss much of it if it is s-like. The electron's level is the energy of the lowest empty orbital of the distorted, neutral cell.", "The remaining notes are on the crystal's structure and ground state.", "The gap in r²SCAN is typically 20 to 30% too narrow, by our tests."], "caution": "Some of these results are doubtful; see the notes after them.", "values": {"trapping_energy_eV": null}, "structure": {"cell": {"a": 5.425, "c": 6.8}, "sites": [["Ba", "1a", 0, 0, 0], ["Ca", "2d", "1/3", "2/3", 0.3407], ["Mg", "1b", 0, 0, 0.5], ["Si", "2d", "1/3", "2/3", 0.7727], ["O", "2d", "1/3", "2/3", 0.0085], ["O", "6g", 0.1163, 0.3544, 0.6752]], "relaxed_in": "r²SCAN", "starting_structure": "a measured one from the Crystallography Open Database"}, "ground_state": {"method": "r²SCAN", "program": "our DFT code", "energy_above_hull_meV_per_atom": 0, "magnetic_order": "none"}, "notes_on_the_results": {"notes": ["The numbers below aren't settled, and the electron may not be trapped at all, since it is spread over many atoms, and bound only by the correction for the cell's size.", "The electron traps itself, and gains 0.43 eV over a free one at the conduction-band bottom. Its level lies 2.84 eV below that edge, and the distortion costs 2.41 eV of that. But little of this electron lies on any one atom. Beside defects, such electrons came out up to 1 eV deeper than in HSE06, so it may really be free.", "18% of its orbital is on one Si, with 43% in all on three O, 14% on one Ca and 11% on one Ba nearby. The Si's 4 bonds to O, of 1.60 to 1.65 Å, lengthen by between 0.05 and 0.11 Å. The Si moves 0.28 Å relative to those neighbours.", "These energies already include pydefect's correction for the cell's small size, mostly for the ions' polarisation beyond it. It lowers the electron's energy by 0.43 eV and deepens its level by 0.85 eV, but those parts depend on the supercell, and only the totals belong to the crystal. The correction uses a high-frequency permittivity of 3.1 to 3.2 by axis, and a static permittivity of 10.2 to 13.8 by axis.", "Other starting structures left the electron on and around one Ca (one with 7 O neighbours), 0.87 eV higher in PBEsol. The conduction-band bottom hardly lies on Si, so a better functional would move it and the trapped level differently, and the energy is less certain than usual.", "Hopping barrier: not settled, since at a hop's midpoint the carrier spreads too far for this cell to show whether it is still bound.", "The remaining notes are on the crystal's structure and ground state.", "Learned potentials relaxed some other structures of this formula and put them higher, and DFT didn't calculate them, so one may still be lower."]}, "run_times": {"this_property": ["Our DFT code, r²SCAN single point (14 atoms, 72 k-points): 8 s on 4 vCPUs (AMD EPYC).", "Our DFT code, r²SCAN DFPT Γ-point phonons, permittivity and Born charges with their ground state (14 atoms, 72 k-points, further k-points of its own for the field's response): 18 s on 16 vCPUs (AMD EPYC).", "pydefect, finite-size charge corrections, 7 runs: 3 to 6 s each on 4 vCPUs (AMD EPYC), summing to 28 s."]}}